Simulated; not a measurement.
{"material": "amorphous Y₀.₇Sr₀.₃O₁.₃₅ on 4H-SiC", "family": "amorphous insulators on GaN and silicon carbide", "design": {"channel": "4H-SiC", "host": "Y", "guest": "Sr", "share": 0.3, "nitrogen": 0}, "what": "one periodic stack of amorphous Y₀.₇Sr₀.₃O₁.₃₅ and 4H-SiC(0001), with two interfaces", "formula": "Sr12Y28C120H24O66Si120", "method": "Quenched from the melt with the learned potential PET-MAD, and partly relaxed in r²SCAN with the channel's inner planes held. The barriers use this stack's line-up, HSE06 edges for the channel, and dielectric-dependent PBE0 edges for the vibrating glass. The channel is two mirrored halves, whose backs are capped with hydrogen and face each other across a gap.", "check_against_measurements": {"summary": "Barriers for holes were compared with 18 photoemission values from three groups, mostly of simple oxides on GaN. A change of insulator within one group's values was 0.63 eV off, against 1.03 eV for predicting no change, but among the metal oxides alone it was hardly better than predicting no change. Barriers for electrons failed the same check (1.6 eV off, no better than no change), and oxynitrides, the interface's own dipole and the other properties are unchecked.", "properties": {"barrier for holes": {"bar": "missed, with an error in a change of 0.63 eV, where 0.5 was allowed and predicting no change gives 1.03", "least_change_taken_as_resolved": "0.65 eV"}}, "failed": {"barrier for electrons": "an error in a change of 1.63 eV, against a bar of 0.50 and 1.60 for predicting no change"}}, "known_limit": "Against 12 measured cases on GaN and SiC, ten of this method's conduction edges were within about 0.8 eV, as often high as low. MgO's was about 3 eV too low, and that of an oxide of Al and Ti 1.5 eV too high. So a change in the barrier for electrons between insulators was no better than predicting none.", "caveats": ["By our own rule, a cell is partly crystallised if its cations' strongest Bragg peak is over half a perfect crystal's. Glassy ones have 0.15 to 0.4 of it, and some lie between.", "The hybrid's gaps of these glasses can miss those of real films by about 2 eV either way. Silica's is 9.9 eV against a measured 8.9 (Afanas'ev and Stesmans, 2000), and MgO's barriers on GaN are 2.3 eV for holes and 0.1 for electrons, against a measured 1.2 and 2.8 (Supardan and colleagues, 2019)."], "quench_ps": 13.8, "partly_crystallised": false, "strongest_bragg_peak_of_the_cations": 0.215, "barriers_ev": {"electrons": 0.364, "holes": 1.863}, "r2scan_gap_at_one_k_point_ev": 1.647, "largest_force_left_ev_angstrom": 0.098, "structure_from_learned_potential": {"lattice_angstrom": [[9.228, 5.328, 0.0], [-9.228, 5.328, 0.0], [0.0, 0.0, 48.111]], "sites_fractional": [["Si", 0.0022, 0.5073, 0.5702], ["Si", 0.171, 0.8415, 0.5708], ["Si", 0.0014, 0.0048, 0.5722], ["Si", 0.1648, 0.3341, 0.5706], ["Si", 0.3344, 0.671, 0.5707], ["Si", 0.3446, 0.1788, 0.5714], ["Si", 0.501, 0.505, 0.5707], ["Si", 0.6626, 0.836, 0.5703], ["Si", 0.502, 0.0056, 0.57], ["Si", 0.6742, 0.3383, 0.5692], ["Si", 0.8323, 0.6709, 0.5713], ["Si", 0.8324, 0.1678, 0.563], ["C", 0.1689, 0.672, 0.5572], ["C", 0.3362, 0.0073, 0.5572], ["C", 0.1698, 0.1698, 0.5581], ["C", 0.3325, 0.5021, 0.5574], ["C", 0.4989, 0.8366, 0.5565], ["C", 0.5072, 0.3416, 0.5566], ["C", 0.667, 0.6711, 0.5573], ["C", 0.8337, 0.0005, 0.5566], ["C", 0.667, 0.1697, 0.5552], ["C", 0.837, 0.5072, 0.5567], ["C", 0.0004, 0.8373, 0.5579], ["C", 0.0003, 0.3378, 0.5565], ["Si", 0.1671, 0.668, 0.5178], ["Si", 0.3333, 0.0011, 0.5178], ["Si", 0.1677, 0.1668, 0.5182], ["Si", 0.3334, 0.5003, 0.5179], ["Si", 0.4991, 0.8333, 0.5175], ["Si", 0.501, 0.3349, 0.5176], ["Si", 0.6665, 0.6669, 0.5178], ["Si", 0.8334, 0.9991, 0.5169], ["Si", 0.6659, 0.1669, 0.5163], ["Si", 0.834, 0.5021, 0.5175], ["Si", 0.0001, 0.834, 0.5182], ["Si", 0.0006, 0.3347, 0.5167], ["C", 0.1667, 0.5, 0.5043], ["C", 0.3333, 0.8333, 0.5043], ["C", 0.1667, 1.0, 0.5043], ["C", 0.3333, 0.3333, 0.5043], ["C", 0.5, 0.6667, 0.5043], ["C", 0.5, 0.1667, 0.5043], ["C", 0.6667, 0.5, 0.5043], ["C", 0.8333, 0.8333, 0.5043], ["C", 0.6667, 1.0, 0.5043], ["C", 0.8333, 0.3333, 0.5043], ["C", 0.0, 0.6667, 0.5043], ["C", 0.0, 0.1667, 0.5043], ["Si", 0.1667, 0.5, 0.4649], ["Si", 0.3333, 0.8333, 0.4649], ["Si", 0.1667, 1.0, 0.4649], ["Si", 0.3333, 0.3333, 0.4649], ["Si", 0.5, 0.6667, 0.4649], ["Si", 0.5, 0.1667, 0.4649], ["Si", 0.6667, 0.5, 0.4649], ["Si", 0.8333, 0.8333, 0.4649], ["Si", 0.6667, 1.0, 0.4649], ["Si", 0.8333, 0.3333, 0.4649], ["Si", 0.0, 0.6667, 0.4649], ["Si", 0.0, 0.1667, 0.4649], ["C", 0.1667, 0.6667, 0.4518], ["C", 0.3333, 0.0, 0.4518], ["C", 0.1667, 0.1667, 0.4518], ["C", 0.3333, 0.5, 0.4518], ["C", 0.5, 0.8333, 0.4518], ["C", 0.5, 0.3333, 0.4518], ["C", 0.6667, 0.6667, 0.4518], ["C", 0.8333, 0.0, 0.4518], ["C", 0.6667, 0.1667, 0.4518], ["C", 0.8333, 0.5, 0.4518], ["C", 0.0, 0.8333, 0.4518], ["C", 0.0, 0.3333, 0.4518], ["Si", 0.1667, 0.6667, 0.4126], ["Si", 0.3333, 0.0, 0.4126], ["Si", 0.1667, 0.1667, 0.4126], ["Si", 0.3333, 0.5, 0.4126], ["Si", 0.5, 0.8333, 0.4126], ["Si", 0.5, 0.3333, 0.4126], ["Si", 0.6667, 0.6667, 0.4126], ["Si", 0.8333, 0.0, 0.4126], ["Si", 0.6667, 0.1667, 0.4126], ["Si", 0.8333, 0.5, 0.4126], ["Si", 0.0, 0.8333, 0.4126], ["Si", 0.0, 0.3333, 0.4126], ["C", 1.0, 0.5, 0.3996], ["C", 0.1667, 0.8333, 0.3996], ["C", 0.0, 0.0, 0.3996], ["C", 0.1667, 0.3333, 0.3996], ["C", 0.3333, 0.6667, 0.3996], ["C", 0.3333, 0.1667, 0.3996], ["C", 0.5, 0.5, 0.3996], ["C", 0.6667, 0.8333, 0.3996], ["C", 0.5, 1.0, 0.3996], ["C", 0.6667, 0.3333, 0.3996], ["C", 0.8333, 0.6667, 0.3996], ["C", 0.8333, 0.1667, 0.3996], ["Si", 1.0, 0.5, 0.3603], ["Si", 0.1667, 0.8333, 0.3603], ["Si", 0.0, 0.0, 0.3603], ["Si", 0.1667, 0.3333, 0.3603], ["Si", 0.3333, 0.6667, 0.3603], ["Si", 0.3333, 0.1667, 0.3603], ["Si", 0.5, 0.5, 0.3603], ["Si", 0.6667, 0.8333, 0.3603], ["Si", 0.5, 1.0, 0.3603], ["Si", 0.6667, 0.3333, 0.3603], ["Si", 0.8333, 0.6667, 0.3603], ["Si", 0.8333, 0.1667, 0.3603], ["C", 0.1667, 0.6667, 0.3472], ["C", 0.3333, 0.0, 0.3472], ["C", 0.1667, 0.1667, 0.3472], ["C", 0.3333, 0.5, 0.3472], ["C", 0.5, 0.8333, 0.3472], ["C", 0.5, 0.3333, 0.3472], ["C", 0.6667, 0.6667, 0.3472], ["C", 0.8333, 0.0, 0.3472], ["C", 0.6667, 0.1667, 0.3472], ["C", 0.8333, 0.5, 0.3472], ["C", 0.0, 0.8333, 0.3472], ["C", 0.0, 0.3333, 0.3472], ["H", 0.1667, 0.6667, 0.3249], ["H", 0.3333, 0.0, 0.3249], ["H", 0.1667, 0.1667, 0.3249], ["H", 0.3333, 0.5, 0.3249], ["H", 0.5, 0.8333, 0.3249], ["H", 0.5, 0.3333, 0.3249], ["H", 0.6667, 0.6667, 0.3249], ["H", 0.8333, 0.0, 0.3249], ["H", 0.6667, 0.1667, 0.3249], ["H", 0.8333, 0.5, 0.3249], ["H", 0.0, 0.8333, 0.3249], ["H", 0.0, 0.3333, 0.3249], ["Si", 0.0034, 0.5023, 0.9973], ["Si", 0.1657, 0.8313, 0.9995], ["Si", 0.0004, 0.0002, 0.9984], ["Si", 0.1625, 0.3307, 0.9993], ["Si", 0.3386, 0.6692, 0.9987], ["Si", 0.332, 0.1627, 0.9987], ["Si", 0.4966, 0.4978, 0.0089], ["Si", 0.6681, 0.8404, 0.9991], ["Si", 0.5015, 0.0037, 0.9987], ["Si", 0.6695, 0.3396, 0.9994], ["Si", 0.8288, 0.6642, 0.0002], ["Si", 0.8329, 0.1685, 0.999], ["C", 0.1698, 0.6667, 0.0122], ["C", 0.3332, 0.9991, 0.0126], ["C", 0.1669, 0.166, 0.0123], ["C", 0.3295, 0.4985, 0.0134], ["C", 0.5013, 0.8369, 0.0124], ["C", 0.4986, 0.331, 0.0132], ["C", 0.6635, 0.6685, 0.0134], ["C", 0.8354, 0.0023, 0.0126], ["C", 0.6667, 0.1698, 0.0125], ["C", 0.8364, 0.5022, 0.0127], ["C", 0.998, 0.8327, 0.0124], ["C", 0.9993, 0.3345, 0.0124], ["Si", 0.1671, 0.6667, 0.0516], ["Si", 0.3331, 0.9994, 0.0519], ["Si", 0.166, 0.1658, 0.0518], ["Si", 0.3315, 0.4998, 0.0532], ["Si", 0.5001, 0.8347, 0.0518], ["Si", 0.4996, 0.3317, 0.0531], ["Si", 0.667, 0.6681, 0.0532], ["Si", 0.834, 0.0009, 0.0519], ["Si", 0.667, 0.1672, 0.0518], ["Si", 0.835, 0.5003, 0.0519], ["Si", 0.0, 0.8334, 0.0518], ["Si", 0.9993, 0.3334, 0.0517], ["C", 0.1667, 0.5, 0.0653], ["C", 0.3333, 0.8333, 0.0653], ["C", 0.1667, 1.0, 0.0653], ["C", 0.3333, 0.3333, 0.0653], ["C", 0.5, 0.6667, 0.0653], ["C", 0.5, 0.1667, 0.0653], ["C", 0.6667, 0.5, 0.0653], ["C", 0.8333, 0.8333, 0.0653], ["C", 0.6667, 1.0, 0.0653], ["C", 0.8333, 0.3333, 0.0653], ["C", 0.0, 0.6667, 0.0653], ["C", 0.0, 0.1667, 0.0653], ["Si", 0.1667, 0.5, 0.1047], ["Si", 0.3333, 0.8333, 0.1047], ["Si", 0.1667, 1.0, 0.1047], ["Si", 0.3333, 0.3333, 0.1047], ["Si", 0.5, 0.6667, 0.1047], ["Si", 0.5, 0.1667, 0.1047], ["Si", 0.6667, 0.5, 0.1047], ["Si", 0.8333, 0.8333, 0.1047], ["Si", 0.6667, 1.0, 0.1047], ["Si", 0.8333, 0.3333, 0.1047], ["Si", 0.0, 0.6667, 0.1047], ["Si", 0.0, 0.1667, 0.1047], ["C", 0.1667, 0.6667, 0.1178], ["C", 0.3333, 0.0, 0.1178], ["C", 0.1667, 0.1667, 0.1178], ["C", 0.3333, 0.5, 0.1178], ["C", 0.5, 0.8333, 0.1178], ["C", 0.5, 0.3333, 0.1178], ["C", 0.6667, 0.6667, 0.1178], ["C", 0.8333, 0.0, 0.1178], ["C", 0.6667, 0.1667, 0.1178], ["C", 0.8333, 0.5, 0.1178], ["C", 0.0, 0.8333, 0.1178], ["C", 0.0, 0.3333, 0.1178], ["Si", 0.1667, 0.6667, 0.157], ["Si", 0.3333, 0.0, 0.157], ["Si", 0.1667, 0.1667, 0.157], ["Si", 0.3333, 0.5, 0.157], ["Si", 0.5, 0.8333, 0.157], ["Si", 0.5, 0.3333, 0.157], ["Si", 0.6667, 0.6667, 0.157], ["Si", 0.8333, 0.0, 0.157], ["Si", 0.6667, 0.1667, 0.157], ["Si", 0.8333, 0.5, 0.157], ["Si", 0.0, 0.8333, 0.157], ["Si", 0.0, 0.3333, 0.157], ["C", 1.0, 0.5, 0.17], ["C", 0.1667, 0.8333, 0.17], ["C", 0.0, 0.0, 0.17], ["C", 0.1667, 0.3333, 0.17], ["C", 0.3333, 0.6667, 0.17], ["C", 0.3333, 0.1667, 0.17], ["C", 0.5, 0.5, 0.17], ["C", 0.6667, 0.8333, 0.17], ["C", 0.5, 1.0, 0.17], ["C", 0.6667, 0.3333, 0.17], ["C", 0.8333, 0.6667, 0.17], ["C", 0.8333, 0.1667, 0.17], ["Si", 1.0, 0.5, 0.2093], ["Si", 0.1667, 0.8333, 0.2093], ["Si", 0.0, 0.0, 0.2093], ["Si", 0.1667, 0.3333, 0.2093], ["Si", 0.3333, 0.6667, 0.2093], ["Si", 0.3333, 0.1667, 0.2093], ["Si", 0.5, 0.5, 0.2093], ["Si", 0.6667, 0.8333, 0.2093], ["Si", 0.5, 1.0, 0.2093], ["Si", 0.6667, 0.3333, 0.2093], ["Si", 0.8333, 0.6667, 0.2093], ["Si", 0.8333, 0.1667, 0.2093], ["C", 0.1667, 0.6667, 0.2224], ["C", 0.3333, 0.0, 0.2224], ["C", 0.1667, 0.1667, 0.2224], ["C", 0.3333, 0.5, 0.2224], ["C", 0.5, 0.8333, 0.2224], ["C", 0.5, 0.3333, 0.2224], ["C", 0.6667, 0.6667, 0.2224], ["C", 0.8333, 0.0, 0.2224], ["C", 0.6667, 0.1667, 0.2224], ["C", 0.8333, 0.5, 0.2224], ["C", 0.0, 0.8333, 0.2224], ["C", 0.0, 0.3333, 0.2224], ["H", 0.1667, 0.6667, 0.2447], ["H", 0.3333, 0.0, 0.2447], ["H", 0.1667, 0.1667, 0.2447], ["H", 0.3333, 0.5, 0.2447], ["H", 0.5, 0.8333, 0.2447], ["H", 0.5, 0.3333, 0.2447], ["H", 0.6667, 0.6667, 0.2447], ["H", 0.8333, 0.0, 0.2447], ["H", 0.6667, 0.1667, 0.2447], ["H", 0.8333, 0.5, 0.2447], ["H", 0.0, 0.8333, 0.2447], ["H", 0.0, 0.3333, 0.2447], ["O", 0.3725, 0.0389, 0.786], ["O", 0.9843, 0.4901, 0.8441], ["Sr", 0.5389, 0.9121, 0.875], ["Y", 0.5753, 0.3864, 0.6311], ["O", 0.9783, 0.4971, 0.785], ["Sr", 0.7504, 0.3295, 0.7568], ["O", 0.1652, 0.3345, 0.9656], ["O", 0.6998, 0.57, 0.7988], ["O", 0.9841, 0.0406, 0.7774], ["O", 0.958, 0.7787, 0.8522], ["O", 0.7773, 0.1307, 0.7715], ["Y", 0.3056, 0.4869, 0.6322], ["O", 0.8501, 0.2498, 0.7166], ["O", 0.0025, 0.5075, 0.6041], ["Y", 0.4905, 0.8648, 0.6337], ["O", 0.0163, 0.5073, 0.9637], ["O", 0.6578, 0.8405, 0.6039], ["O", 0.6931, 0.333, 0.6025], ["O", 0.6924, 0.9427, 0.6594], ["O", 0.3925, 0.6682, 0.6668], ["Y", 0.2889, 0.7809, 0.6935], ["Sr", 0.5657, 0.6105, 0.9441], ["O", 0.2819, 0.7509, 0.9093], ["Sr", 0.8308, 0.7843, 0.7662], ["Y", 0.8944, 0.5933, 0.8158], ["O", 0.7485, 0.1045, 0.9068], ["O", 0.4905, 0.1286, 0.9069], ["O", 0.6695, 0.1592, 0.8531], ["Sr", 0.3198, 0.5017, 0.7582], ["O", 0.8412, 0.8959, 0.7202], ["Y", 0.6689, 0.2009, 0.9387], ["O", 0.1464, 0.9632, 0.9129], ["O", 0.4977, 0.5066, 0.605], ["O", 0.8243, 0.1636, 0.9651], ["O", 0.8261, 0.6691, 0.606], ["Y", 0.9566, 0.4474, 0.6921], ["Y", 0.1828, 0.5817, 0.8145], ["O", 0.0976, 0.3916, 0.6634], ["O", 0.1777, 0.269, 0.7296], ["Y", 0.8444, 0.0563, 0.8063], ["Y", 0.1892, 0.5202, 0.9347], ["O", 0.6177, 0.7447, 0.8609], ["Sr", 0.3003, 0.4049, 0.8698], ["Sr", 0.5122, 0.9299, 0.7676], ["O", 0.0632, 0.6659, 0.6735], ["O", 0.8777, 0.5745, 0.7249], ["Y", 0.9011, 0.2532, 0.8732], ["Y", 0.7563, 0.6581, 0.8785], ["Y", 0.094, 0.669, 0.7528], ["Y", 0.0585, 0.0102, 0.873], ["Y", 0.0117, 0.6809, 0.6308], ["Y", 0.3243, 0.9441, 0.9325], ["Y", 0.6129, 0.7789, 0.6962], ["Y", 0.9677, 0.7649, 0.9369], ["Sr", 0.6134, 0.4508, 0.7008], ["O", 0.9704, 0.1327, 0.8471], ["Y", 0.22, 0.9383, 0.8167], ["O", 0.0981, 0.4514, 0.8916], ["Sr", 0.6119, 0.1184, 0.692], ["O", 0.3569, 0.6562, 0.9655], ["O", 0.4999, 0.8819, 0.7171], ["O", 0.39, 0.9559, 0.6627], ["O", 0.1605, 0.8284, 0.9657], ["O", 0.3747, 0.2066, 0.6046], ["O", 0.7311, 0.6835, 0.6727], ["O", 0.7423, 0.369, 0.6636], ["O", 0.5167, 0.0195, 0.6031], ["O", 0.337, 0.1587, 0.9651], ["O", 0.5337, 0.2327, 0.727], ["Sr", 0.8951, 0.2755, 0.6275], ["O", 0.8021, 0.657, 0.9672], ["O", 0.1741, 0.8461, 0.6048], ["O", 0.6629, 0.8377, 0.7964], ["O", 0.3322, 0.5038, 0.8192], ["O", 0.1619, 0.8579, 0.7223], ["O", 0.5727, 0.447, 0.8643], ["O", 0.6745, 0.844, 0.9656], ["O", 0.3406, 0.4275, 0.9194], ["O", 0.0409, 0.7789, 0.7898], ["O", 0.0053, 0.0046, 0.964], ["Y", 0.5123, 0.2207, 0.8653], ["O", 0.9098, 0.6129, 0.9031], ["Y", 0.9516, 0.78, 0.6965], ["Y", 0.0972, 0.6538, 0.8778], ["O", 0.2859, 0.6925, 0.7759], ["O", 0.1706, 0.5575, 0.7192], ["O", 0.5056, 0.0138, 0.9644], ["O", 0.2568, 0.7785, 0.8406], ["Y", 0.2683, 0.429, 0.6952], ["Sr", 0.2913, 0.104, 0.7438], ["Sr", 0.2396, 0.0484, 0.6398], ["O", 0.3401, 0.6728, 0.6049], ["O", 0.7946, 0.7979, 0.9147], ["O", 0.9867, 0.0049, 0.6056], ["O", 0.6618, 0.3514, 0.9662], ["Y", 0.2072, 0.2015, 0.9359], ["O", 0.273, 0.1096, 0.8526], ["Y", 0.9347, 0.1246, 0.7381], ["O", 0.0091, 0.8713, 0.6549], ["Y", 0.8125, 0.8483, 0.6355], ["Y", 0.568, 0.6416, 0.821], ["Y", 0.8378, 0.0061, 0.9344], ["O", 0.4777, 0.5638, 0.7193], ["O", 0.0328, 0.1458, 0.9049], ["O", 0.145, 0.3324, 0.6041], ["O", 0.3965, 0.3729, 0.6613]]}, "structure_after_r2scan": {"lattice_angstrom": [[9.228, 5.328, 0.0], [-9.228, 5.328, 0.0], [0.0, 0.0, 48.111]], "sites_fractional": [["Si", 0.9991, 0.5027, 0.5697], ["Si", 0.1704, 0.8375, 0.5705], ["Si", 0.0001, 0.0002, 0.5719], ["Si", 0.1609, 0.3273, 0.5698], ["Si", 0.331, 0.6632, 0.5708], ["Si", 0.3382, 0.1728, 0.5713], ["Si", 0.4994, 0.4993, 0.5709], ["Si", 0.6613, 0.8311, 0.5702], ["Si", 0.4995, 0.9996, 0.5709], ["Si", 0.6695, 0.3354, 0.5702], ["Si", 0.8316, 0.666, 0.5712], ["Si", 0.8308, 0.1642, 0.5602], ["C", 0.1672, 0.6675, 0.5572], ["C", 0.3355, 0.0034, 0.5573], ["C", 0.1657, 0.1645, 0.5573], ["C", 0.3306, 0.4966, 0.5575], ["C", 0.4968, 0.8316, 0.557], ["C", 0.5036, 0.3363, 0.5568], ["C", 0.6659, 0.6668, 0.5575], ["C", 0.8319, 0.9972, 0.5567], ["C", 0.6647, 0.1664, 0.5562], ["C", 0.8337, 0.5021, 0.5567], ["C", 0.9995, 0.8334, 0.558], ["C", 0.9978, 0.3341, 0.556], ["Si", 0.1669, 0.6674, 0.5178], ["Si", 0.3333, 0.0003, 0.5181], ["Si", 0.1671, 0.1658, 0.518], ["Si", 0.3334, 0.4991, 0.518], ["Si", 0.4984, 0.8321, 0.5178], ["Si", 0.5007, 0.3344, 0.5178], ["Si", 0.6661, 0.6659, 0.518], ["Si", 0.8332, 0.9984, 0.5166], ["Si", 0.665, 0.1665, 0.5164], ["Si", 0.8333, 0.5014, 0.5176], ["Si", 0.0002, 0.8334, 0.5183], ["Si", 0.0004, 0.3344, 0.5163], ["C", 0.1667, 0.5, 0.5043], ["C", 0.3333, 0.8333, 0.5043], ["C", 0.1667, 1.0, 0.5043], ["C", 0.3333, 0.3333, 0.5043], ["C", 0.5, 0.6667, 0.5043], ["C", 0.5, 0.1667, 0.5043], ["C", 0.6667, 0.5, 0.5043], ["C", 0.8333, 0.8333, 0.5043], ["C", 0.6667, 1.0, 0.5043], ["C", 0.8333, 0.3333, 0.5043], ["C", 0.0, 0.6667, 0.5043], ["C", 0.0, 0.1667, 0.5043], ["Si", 0.1667, 0.5, 0.4649], ["Si", 0.3333, 0.8333, 0.4649], ["Si", 0.1667, 1.0, 0.4649], ["Si", 0.3333, 0.3333, 0.4649], ["Si", 0.5, 0.6667, 0.4649], ["Si", 0.5, 0.1667, 0.4649], ["Si", 0.6667, 0.5, 0.4649], ["Si", 0.8333, 0.8333, 0.4649], ["Si", 0.6667, 1.0, 0.4649], ["Si", 0.8333, 0.3333, 0.4649], ["Si", 0.0, 0.6667, 0.4649], ["Si", 0.0, 0.1667, 0.4649], ["C", 0.1667, 0.6667, 0.4518], ["C", 0.3333, 0.0, 0.4518], ["C", 0.1667, 0.1667, 0.4518], ["C", 0.3333, 0.5, 0.4518], ["C", 0.5, 0.8333, 0.4518], ["C", 0.5, 0.3333, 0.4518], ["C", 0.6667, 0.6667, 0.4518], ["C", 0.8333, 0.0, 0.4518], ["C", 0.6667, 0.1667, 0.4518], ["C", 0.8333, 0.5, 0.4518], ["C", 0.0, 0.8333, 0.4518], ["C", 0.0, 0.3333, 0.4518], ["Si", 0.1667, 0.6667, 0.4126], ["Si", 0.3333, 0.0, 0.4126], ["Si", 0.1667, 0.1667, 0.4126], ["Si", 0.3333, 0.5, 0.4126], ["Si", 0.5, 0.8333, 0.4126], ["Si", 0.5, 0.3333, 0.4126], ["Si", 0.6667, 0.6667, 0.4126], ["Si", 0.8333, 0.0, 0.4126], ["Si", 0.6667, 0.1667, 0.4126], ["Si", 0.8333, 0.5, 0.4126], ["Si", 0.0, 0.8333, 0.4126], ["Si", 0.0, 0.3333, 0.4126], ["C", 1.0, 0.5, 0.3996], ["C", 0.1667, 0.8333, 0.3996], ["C", 0.0, 0.0, 0.3996], ["C", 0.1667, 0.3333, 0.3996], ["C", 0.3333, 0.6667, 0.3996], ["C", 0.3333, 0.1667, 0.3996], ["C", 0.5, 0.5, 0.3996], ["C", 0.6667, 0.8333, 0.3996], ["C", 0.5, 1.0, 0.3996], ["C", 0.6667, 0.3333, 0.3996], ["C", 0.8333, 0.6667, 0.3996], ["C", 0.8333, 0.1667, 0.3996], ["Si", 1.0, 0.5, 0.3603], ["Si", 0.1667, 0.8333, 0.3603], ["Si", 0.0, 0.0, 0.3603], ["Si", 0.1667, 0.3333, 0.3603], ["Si", 0.3333, 0.6667, 0.3603], ["Si", 0.3333, 0.1667, 0.3603], ["Si", 0.5, 0.5, 0.3603], ["Si", 0.6667, 0.8333, 0.3603], ["Si", 0.5, 1.0, 0.3603], ["Si", 0.6667, 0.3333, 0.3603], ["Si", 0.8333, 0.6667, 0.3603], ["Si", 0.8333, 0.1667, 0.3603], ["C", 0.1667, 0.6667, 0.3472], ["C", 0.3333, 0.0, 0.3472], ["C", 0.1667, 0.1667, 0.3472], ["C", 0.3333, 0.5, 0.3472], ["C", 0.5, 0.8333, 0.3472], ["C", 0.5, 0.3333, 0.3472], ["C", 0.6667, 0.6667, 0.3472], ["C", 0.8333, 0.0, 0.3472], ["C", 0.6667, 0.1667, 0.3472], ["C", 0.8333, 0.5, 0.3472], ["C", 0.0, 0.8333, 0.3472], ["C", 0.0, 0.3333, 0.3472], ["H", 0.1667, 0.6667, 0.3249], ["H", 0.3333, 0.0, 0.3249], ["H", 0.1667, 0.1667, 0.3249], ["H", 0.3333, 0.5, 0.3249], ["H", 0.5, 0.8333, 0.3249], ["H", 0.5, 0.3333, 0.3249], ["H", 0.6667, 0.6667, 0.3249], ["H", 0.8333, 0.0, 0.3249], ["H", 0.6667, 0.1667, 0.3249], ["H", 0.8333, 0.5, 0.3249], ["H", 0.0, 0.8333, 0.3249], ["H", 0.0, 0.3333, 0.3249], ["Si", 0.0029, 0.5014, 0.9979], ["Si", 0.1672, 0.831, 0.9992], ["Si", 0.0012, 0.9996, 0.9984], ["Si", 0.1627, 0.3294, 0.9996], ["Si", 0.3391, 0.6691, 0.9989], ["Si", 0.3323, 0.1624, 0.9988], ["Si", 0.4973, 0.4973, 0.0093], ["Si", 0.6681, 0.8395, 0.999], ["Si", 0.5017, 0.003, 0.9985], ["Si", 0.6698, 0.3389, 0.9993], ["Si", 0.8305, 0.6637, 0.0002], ["Si", 0.8334, 0.1676, 0.9988], ["C", 0.17, 0.6664, 0.0122], ["C", 0.3336, 0.9987, 0.0124], ["C", 0.1673, 0.1655, 0.0123], ["C", 0.3302, 0.4981, 0.0133], ["C", 0.5019, 0.8367, 0.0124], ["C", 0.4989, 0.3306, 0.0132], ["C", 0.6645, 0.668, 0.0132], ["C", 0.8359, 0.0016, 0.0124], ["C", 0.6672, 0.1692, 0.0122], ["C", 0.8362, 0.5013, 0.0128], ["C", 0.9994, 0.8323, 0.0122], ["C", 0.9994, 0.3335, 0.0124], ["Si", 0.1673, 0.6669, 0.0516], ["Si", 0.333, 0.9991, 0.0517], ["Si", 0.1659, 0.1655, 0.0517], ["Si", 0.3316, 0.4995, 0.0532], ["Si", 0.5001, 0.8348, 0.0517], ["Si", 0.4995, 0.3316, 0.0531], ["Si", 0.6669, 0.6679, 0.0532], ["Si", 0.8339, 0.0008, 0.0517], ["Si", 0.6672, 0.1671, 0.0516], ["Si", 0.835, 0.5, 0.0519], ["Si", 0.0004, 0.8332, 0.0517], ["Si", 0.9992, 0.3329, 0.0517], ["C", 0.1667, 0.5, 0.0653], ["C", 0.3333, 0.8333, 0.0653], ["C", 0.1667, 1.0, 0.0653], ["C", 0.3333, 0.3333, 0.0653], ["C", 0.5, 0.6667, 0.0653], ["C", 0.5, 0.1667, 0.0653], ["C", 0.6667, 0.5, 0.0653], ["C", 0.8333, 0.8333, 0.0653], ["C", 0.6667, 1.0, 0.0653], ["C", 0.8333, 0.3333, 0.0653], ["C", 0.0, 0.6667, 0.0653], ["C", 0.0, 0.1667, 0.0653], ["Si", 0.1667, 0.5, 0.1047], ["Si", 0.3333, 0.8333, 0.1047], ["Si", 0.1667, 1.0, 0.1047], ["Si", 0.3333, 0.3333, 0.1047], ["Si", 0.5, 0.6667, 0.1047], ["Si", 0.5, 0.1667, 0.1047], ["Si", 0.6667, 0.5, 0.1047], ["Si", 0.8333, 0.8333, 0.1047], ["Si", 0.6667, 1.0, 0.1047], ["Si", 0.8333, 0.3333, 0.1047], ["Si", 0.0, 0.6667, 0.1047], ["Si", 0.0, 0.1667, 0.1047], ["C", 0.1667, 0.6667, 0.1178], ["C", 0.3333, 0.0, 0.1178], ["C", 0.1667, 0.1667, 0.1178], ["C", 0.3333, 0.5, 0.1178], ["C", 0.5, 0.8333, 0.1178], ["C", 0.5, 0.3333, 0.1178], ["C", 0.6667, 0.6667, 0.1178], ["C", 0.8333, 0.0, 0.1178], ["C", 0.6667, 0.1667, 0.1178], ["C", 0.8333, 0.5, 0.1178], ["C", 0.0, 0.8333, 0.1178], ["C", 0.0, 0.3333, 0.1178], ["Si", 0.1667, 0.6667, 0.157], ["Si", 0.3333, 0.0, 0.157], ["Si", 0.1667, 0.1667, 0.157], ["Si", 0.3333, 0.5, 0.157], ["Si", 0.5, 0.8333, 0.157], ["Si", 0.5, 0.3333, 0.157], ["Si", 0.6667, 0.6667, 0.157], ["Si", 0.8333, 0.0, 0.157], ["Si", 0.6667, 0.1667, 0.157], ["Si", 0.8333, 0.5, 0.157], ["Si", 0.0, 0.8333, 0.157], ["Si", 0.0, 0.3333, 0.157], ["C", 1.0, 0.5, 0.17], ["C", 0.1667, 0.8333, 0.17], ["C", 0.0, 0.0, 0.17], ["C", 0.1667, 0.3333, 0.17], ["C", 0.3333, 0.6667, 0.17], ["C", 0.3333, 0.1667, 0.17], ["C", 0.5, 0.5, 0.17], ["C", 0.6667, 0.8333, 0.17], ["C", 0.5, 1.0, 0.17], ["C", 0.6667, 0.3333, 0.17], ["C", 0.8333, 0.6667, 0.17], ["C", 0.8333, 0.1667, 0.17], ["Si", 1.0, 0.5, 0.2093], ["Si", 0.1667, 0.8333, 0.2093], ["Si", 0.0, 0.0, 0.2093], ["Si", 0.1667, 0.3333, 0.2093], ["Si", 0.3333, 0.6667, 0.2093], ["Si", 0.3333, 0.1667, 0.2093], ["Si", 0.5, 0.5, 0.2093], ["Si", 0.6667, 0.8333, 0.2093], ["Si", 0.5, 1.0, 0.2093], ["Si", 0.6667, 0.3333, 0.2093], ["Si", 0.8333, 0.6667, 0.2093], ["Si", 0.8333, 0.1667, 0.2093], ["C", 0.1667, 0.6667, 0.2224], ["C", 0.3333, 0.0, 0.2224], ["C", 0.1667, 0.1667, 0.2224], ["C", 0.3333, 0.5, 0.2224], ["C", 0.5, 0.8333, 0.2224], ["C", 0.5, 0.3333, 0.2224], ["C", 0.6667, 0.6667, 0.2224], ["C", 0.8333, 0.0, 0.2224], ["C", 0.6667, 0.1667, 0.2224], ["C", 0.8333, 0.5, 0.2224], ["C", 0.0, 0.8333, 0.2224], ["C", 0.0, 0.3333, 0.2224], ["H", 0.1667, 0.6667, 0.2447], ["H", 0.3333, 0.0, 0.2447], ["H", 0.1667, 0.1667, 0.2447], ["H", 0.3333, 0.5, 0.2447], ["H", 0.5, 0.8333, 0.2447], ["H", 0.5, 0.3333, 0.2447], ["H", 0.6667, 0.6667, 0.2447], ["H", 0.8333, 0.0, 0.2447], ["H", 0.6667, 0.1667, 0.2447], ["H", 0.8333, 0.5, 0.2447], ["H", 0.0, 0.8333, 0.2447], ["H", 0.0, 0.3333, 0.2447], ["O", 0.3376, 0.9639, 0.7847], ["O", 0.9773, 0.4507, 0.8455], ["Sr", 0.5356, 0.8847, 0.8745], ["Y", 0.606, 0.4206, 0.6351], ["O", 0.9542, 0.4247, 0.7849], ["Sr", 0.7332, 0.2639, 0.7556], ["O", 0.1641, 0.3315, 0.9657], ["O", 0.6714, 0.4966, 0.7917], ["O", 0.9789, 0.9859, 0.7753], ["O", 0.9765, 0.7863, 0.8544], ["O", 0.758, 0.0611, 0.77], ["Y", 0.2984, 0.4576, 0.6311], ["O", 0.8391, 0.1991, 0.7159], ["O", 0.9971, 0.4982, 0.6036], ["Y", 0.484, 0.8389, 0.6328], ["O", 0.0134, 0.506, 0.9642], ["O", 0.6602, 0.8346, 0.6039], ["O", 0.6844, 0.3325, 0.6036], ["O", 0.6775, 0.8992, 0.6607], ["O", 0.3811, 0.6282, 0.6664], ["Y", 0.2746, 0.7328, 0.6934], ["Sr", 0.5748, 0.6087, 0.9443], ["O", 0.2851, 0.7461, 0.9073], ["Sr", 0.8168, 0.7227, 0.7655], ["Y", 0.8464, 0.4989, 0.815], ["O", 0.7417, 0.0895, 0.9068], ["O", 0.4943, 0.1345, 0.9066], ["O", 0.6608, 0.1296, 0.8525], ["Sr", 0.2993, 0.4398, 0.7576], ["O", 0.8207, 0.834, 0.7187], ["Y", 0.6702, 0.1987, 0.9386], ["O", 0.1519, 0.9657, 0.9137], ["O", 0.4986, 0.5004, 0.6053], ["O", 0.8256, 0.1618, 0.9648], ["O", 0.8277, 0.6604, 0.6061], ["Y", 0.9433, 0.4012, 0.6917], ["Y", 0.1653, 0.5345, 0.8137], ["O", 0.0856, 0.3524, 0.6626], ["O", 0.1593, 0.2147, 0.7276], ["Y", 0.8406, 0.0014, 0.8049], ["Y", 0.1839, 0.5142, 0.9372], ["O", 0.5691, 0.6686, 0.8636], ["Sr", 0.3178, 0.4642, 0.874], ["Sr", 0.4895, 0.8672, 0.7675], ["O", 0.0487, 0.623, 0.6724], ["O", 0.8613, 0.5213, 0.7245], ["Y", 0.9025, 0.2273, 0.8735], ["Y", 0.7719, 0.6567, 0.8772], ["Y", 0.0721, 0.6093, 0.7529], ["Y", 0.0775, 0.0106, 0.8723], ["Y", 0.0198, 0.6746, 0.6303], ["Y", 0.3287, 0.9416, 0.9317], ["Y", 0.593, 0.7245, 0.6945], ["Y", 0.9714, 0.7647, 0.9368], ["Sr", 0.598, 0.3971, 0.7032], ["O", 0.9513, 0.0927, 0.8465], ["Y", 0.1936, 0.8808, 0.8178], ["O", 0.094, 0.4405, 0.8942], ["Sr", 0.6015, 0.0686, 0.6911], ["O", 0.3559, 0.6564, 0.9657], ["O", 0.4869, 0.8294, 0.7166], ["O", 0.3744, 0.911, 0.6631], ["O", 0.1647, 0.8274, 0.9651], ["O", 0.3528, 0.1953, 0.6042], ["O", 0.7151, 0.6231, 0.6669], ["O", 0.7371, 0.3293, 0.665], ["O", 0.5159, 0.0073, 0.6041], ["O", 0.3372, 0.159, 0.9651], ["O", 0.515, 0.1742, 0.7266], ["Sr", 0.8829, 0.2658, 0.626], ["O", 0.807, 0.6581, 0.9671], ["O", 0.1764, 0.8405, 0.6045], ["O", 0.6659, 0.7775, 0.7996], ["O", 0.3226, 0.4621, 0.8191], ["O", 0.1387, 0.7999, 0.7232], ["O", 0.6505, 0.448, 0.8512], ["O", 0.6746, 0.8409, 0.9654], ["O", 0.3481, 0.426, 0.9205], ["O", 0.0112, 0.6988, 0.7935], ["O", 0.0072, 0.0028, 0.9639], ["Y", 0.5197, 0.2065, 0.8629], ["O", 0.9097, 0.6061, 0.9036], ["Y", 0.9393, 0.7313, 0.6955], ["Y", 0.0913, 0.6328, 0.8775], ["O", 0.2645, 0.6317, 0.7746], ["O", 0.1555, 0.5092, 0.7185], ["O", 0.5059, 0.0125, 0.9641], ["O", 0.248, 0.7306, 0.8404], ["Y", 0.2529, 0.381, 0.6938], ["Sr", 0.2693, 0.0466, 0.744], ["Sr", 0.2545, 0.0408, 0.6408], ["O", 0.3324, 0.6549, 0.605], ["O", 0.7955, 0.793, 0.9138], ["O", 0.9805, 0.9944, 0.6054], ["O", 0.6618, 0.3491, 0.966], ["Y", 0.2078, 0.1983, 0.9358], ["O", 0.2838, 0.0746, 0.8506], ["Y", 0.9175, 0.0653, 0.7362], ["O", 0.0091, 0.8524, 0.6564], ["Y", 0.8165, 0.8363, 0.6349], ["Y", 0.5581, 0.5696, 0.8208], ["Y", 0.838, 0.0003, 0.9346], ["O", 0.4614, 0.5125, 0.7186], ["O", 0.0319, 0.1415, 0.9039], ["O", 0.1314, 0.32, 0.6029], ["O", 0.3927, 0.344, 0.6609]]}, "definitions": "The barrier for holes is the channel's valence edge less the insulator's, and that for electrons is the insulator's conduction edge less the channel's. By our own rule, the glass's valence edge passes over one filled level for every 20 anions, which in oxides usually puts it 0.2 to 0.7 eV under the highest, and with nitrogen can put it further. Its conduction edge passes over up to as many empty levels that are spread over fewer than ten atoms.", "run_times": ["r²SCAN and HSE06 on the channel's crystal (8 atoms): 8 s on 16 vCPUs (Intel Xeon).", "melt, quench and vibrations of the glass with PET-MAD, 6 runs (101 atoms): 2,363 to 3,747 s each on 4 vCPUs (AMD EPYC).", "r²SCAN relaxation of the glass in the DFT code, 6 runs (101 atoms): 216 to 734 s each on 16 vCPUs (Intel Xeon).", "levels of the glass in the DFT code, once with HSE06 and twice with dielectric-dependent PBE0, 6 runs (101 atoms): 351 to 539 s each on 16 vCPUs (Intel Xeon).", "melt and quench of the insulator on the channel with PET-MAD, 10 runs (274 atoms): 1,150 to 2,114 s each on 16 vCPUs (AMD EPYC, Intel Xeon).", "r²SCAN relaxation of the stack in the DFT code, 10 runs (370 atoms): 335 to 698 s each on 16 vCPUs (Intel Xeon)."]}